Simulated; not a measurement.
{"formula": "Ca2Nb2O7", "space_group": "P2_1", "property": "lattice thermal conductivity", "of": {"temperature_K": 600}, "method": {"name": "the phonons' Boltzmann equation with three-phonon, four-phonon and isotope scattering, and wave-like tunnelling between branches, on forces from r²SCAN", "program": "The DFT code, phono3py 4.13 and FourPhonon 1.3, with our own scripts for the force constants", "known_error": "In our test of r²SCAN near 300 K on 7 crystals with such strongly damped phonons, it was typically a factor of 1.4 from the measured value, and mostly too low."}, "notes": ["The crystal is taken as perfectly ordered, and any mixing of its elements on one kind of site, as in a solid solution, would usually lower the conductivity, and greatly if their masses differ widely.", "The conductivity is a mean over directions, for the perfect lattice as it is at 0 K, whether or not that survives to this temperature.", "The force constants were fitted to the forces in 142 randomly displaced supercells, with Born charges found by perturbation theory with r²SCAN.", "The strongest bonds set the cubic forces' share, which says little of a loosely held atom.", "The carriers' medians are weighted by the heat that each mode carries, and that of the free path needn't be the product of the other two. These medians follow whichever modes still carry the heat, so more scattering can raise them.", "Branches are counted from the lowest at each wavevector.", "The phonons' mesh has 105 wavevectors, and a listed mode's share of the heat is that of all its equivalent wavevectors together. The modes nearest Γ also stand for the longer waves that the mesh misses, so their shares, and those of the lowest frequencies, depend on the mesh.", "Tunnelling between branches is in the conductivity, and is left out of the shares of the heat and of the medians.", "An element's sites are numbered in the order in which the structure lists them.", "Wavevectors q are in the reciprocal axes of the conventional cell.", "The remaining notes are on the crystal's structure and ground state.", "In a wide-gap oxide of Ti, V, Nb, Ta, Mo or W, the gap in r²SCAN is typically 0 to 15% below the measured edge of absorption, by our tests."], "caution": "Some of these results are doubtful; see the notes after them.", "values": {"conductivity_W_per_m_K": 1.8, "conductivity_by_axis_W_per_m_K": {"a": 2.2, "b": 1.7, "c": 1.3}, "isotopically_pure_conductivity_W_per_m_K": 1.8, "conductivity_in_100_nm_grains_W_per_m_K": 1.7, "conductivity_by_axis_within_one_100_nm_grain_W_per_m_K": {"a": 2.1, "b": 1.6, "c": 1.2}, "frequency_below_which_heat_is_carried_in_100_nm_grains_cm-1": {"50%": 68, "90%": 362}, "percent_of_heat_by_the_lowest_three_branches_in_100_nm_grains": 59, "lattice_thermal_diffusivity_mm2_per_s": 0.58, "isochoric_heat_capacity_MJ_per_m3_K": 3.02, "heat_carriers": {"median_free_path_nm": 8.6, "median_speed_km_per_s": 3.2, "median_lifetime_ps": 2.2, "percent_of_heat_capacity_that_carries_half_the_heat": 0.34}, "frequency_below_which_heat_is_carried_cm-1": {"50%": 59, "90%": 309}, "percent_of_heat_by_frequency_cm-1": {"0 to 100": 76, "100 to 200": 10, "200 to 300": 4, "300 to 400": 3, "400 to 500": 2, "500 to 600": 2, "over 600": 3}, "percent_of_heat_by_branch": {"1": 20, "2": 33, "3": 10, "4": 7, "5": 5, "6": 2, "7 to 132": 24}, "modes_that_carry_the_most_heat": [{"branch": 2, "at": "q = (0, 0, 1/3)", "equivalent_wavevectors": 2, "frequency_cm-1": 30, "speed_km_per_s": 3.3, "lifetime_ps": 19, "percent_of_heat": 7.7}, {"branch": 1, "at": "q = (1/5, 0, 0)", "equivalent_wavevectors": 2, "frequency_cm-1": 33, "speed_km_per_s": 3.7, "lifetime_ps": 11, "percent_of_heat": 5.3}, {"branch": 2, "at": "q = (0, 1/7, 0)", "equivalent_wavevectors": 2, "frequency_cm-1": 39, "speed_km_per_s": 4.2, "lifetime_ps": 6.4, "percent_of_heat": 4.2}, {"branch": 3, "at": "q = (0, 1/7, 0)", "equivalent_wavevectors": 2, "frequency_cm-1": 59, "speed_km_per_s": 6.2, "lifetime_ps": 2.8, "percent_of_heat": 4.0}, {"branch": 2, "at": "q = (0, 1/7, 1/3)", "equivalent_wavevectors": 4, "frequency_cm-1": 48, "speed_km_per_s": 3.5, "lifetime_ps": 5.0, "percent_of_heat": 3.9}, {"branch": 2, "at": "q = (1/5, 0, 0)", "equivalent_wavevectors": 2, "frequency_cm-1": 39, "speed_km_per_s": 4.3, "lifetime_ps": 5.2, "percent_of_heat": 3.5}, {"branch": 4, "at": "q = (1/5, 0, 0)", "equivalent_wavevectors": 2, "frequency_cm-1": 69, "speed_km_per_s": 6.5, "lifetime_ps": 2.2, "percent_of_heat": 3.4}, {"branch": 1, "at": "q = (0, 1/7, 1/3)", "equivalent_wavevectors": 4, "frequency_cm-1": 42, "speed_km_per_s": 3.1, "lifetime_ps": 5.0, "percent_of_heat": 3.0}], "heat_capacity_weighted_anharmonic_linewidth_percent_of_frequency": 6.5, "cubic_forces_at_classical_thermal_displacements_percent_of_harmonic": 21, "four_phonon_percent_of_heat_carrying_phonons_scattering": 12, "tunnelling_percent_of_conductivity": 59}, "structure": {"cell": {"a": 7.677, "b": 5.484, "c": 13.432, "beta": 98.31}, "sites": [["Ca", "2a", 0.1398, 0, 0.0661], ["Ca", "2a", 0.23, 0.4196, 0.4144], ["Ca", "2a", 0.2829, 0.9034, 0.6233], ["Ca", "2a", 0.3581, 0.4278, 0.8982], ["Nb", "2a", 0.0323, 0.4177, 0.616], ["Nb", "2a", 0.0784, 0.9368, 0.823], ["Nb", "2a", 0.4119, 0.4411, 0.1742], ["Nb", "2a", 0.4739, 0.9171, 0.382], ["O", "2a", 0.0163, 0.0981, 0.6807], ["O", "2a", 0.05, 0.6866, 0.52], ["O", "2a", 0.0731, 0.206, 0.9047], ["O", "2a", 0.1171, 0.611, 0.7244], ["O", "2a", 0.1358, 0.716, 0.9269], ["O", "2a", 0.1729, 0.3327, 0.1941], ["O", "2a", 0.2225, 0.9837, 0.3899], ["O", "2a", 0.2716, 0.3151, 0.5873], ["O", "2a", 0.3269, 0.0067, 0.8022], ["O", "2a", 0.3664, 0.7328, 0.1149], ["O", "2a", 0.4128, 0.2374, 0.0617], ["O", "2a", 0.4277, 0.5947, 0.3215], ["O", "2a", 0.4608, 0.6849, 0.5213], ["O", "2a", 0.4964, 0.608, 0.7274]], "relaxed_in": "r²SCAN", "starting_structure": "a calculated one from the Materials Project"}, "ground_state": {"method": "r²SCAN", "program": "dft", "energy_above_hull_meV_per_atom": 0, "magnetic_order": "none"}, "notes_on_the_results": {"notes": ["The conductivity would be 6% higher without four-phonon scattering, and unchanged in the relaxation-time approximation.", "Our own correction for the longest sound waves, which phono3py's mesh samples poorly, gives 9% of the conductivity.", "The grains' walls are taken to scatter every phonon. The conductivity in grains includes 1.0 W/(m K) of tunnelling, which was calculated again with the walls' scattering added to the modes' widths. The values by axis within one grain include tunnelling.", "Tunnelling isn't calculated again for the mean values without four-phonon scattering and with one isotope of each element, but is held at 1.0 W/(m K).", "By the fitted force constants, the lowest optical mode at Γ is 59 cm⁻¹, with 45% of its kinetic energy on Nb (18% on Nb2 and 17% on Nb3), 29% on Ca (21% on Ca4) and 26% on O; and the lowest mode of the waves that double the cell, at q = (0, 0, 1/2), is 29 cm⁻¹, moving the atoms mostly along b, with 49% of its kinetic energy on Nb (16% on Nb1 and 15% on Nb4), 32% on O and 19% on Ca. Under 40 cm⁻¹ the fit can be off by tens of cm⁻¹, and can hide a weak instability. A mode can be low because its atoms are heavy, so these shares needn't show which atom is held most loosely.", "At 600 K its phonons are strongly damped. Heat then also shifts their frequencies, which is left out, and can change the value by a third or more.", "A separate calculation of its harmonic spectrum, by frozen waves, found no imaginary mode at its own wavevectors."]}, "run_times": {"this_property": ["Drawing of randomly displaced supercells: 8 s on 4 vCPUs (AMD EPYC).", "r²SCAN single point, 146 runs: from 9 s (132 atoms, 2 k-points) to 99 s (220 atoms, 6 k-points) on 16 vCPUs (AMD EPYC), summing to 68 min.", "r²SCAN DFPT permittivity and Born charges with their ground state (44 atoms, 18 k-points, further k-points of its own for the field's response): 73 s on 16 vCPUs (AMD EPYC).", "phono3py and FourPhonon, phonon Boltzmann transport with three-phonon scattering and randomly sampled four-phonon processes, after a fit of force constants to given forces (44 atoms, 105 three-phonon q-points): 67 min on 16 vCPUs (Intel Xeon).", "Together these used 36 vCPU-hours."]}}